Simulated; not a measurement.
{"step": "AlI3* → AlI2* + I*", "covered_by": "Cl*, 6 in the cell, or 5.9 a nm²", "face": "RhAl(110)", "about": "Part of a network of reactions for the thermal atomic layer deposition of RhAl on itself. The slab was cut from the crystal at rev-vdW-DF2's lattice (a = 2.990 Å), and is 6.4 Å thick, with its lowest 50% of atoms held and Al and Rh outermost. In rev-vdW-DF2 it had the lowest surface energy of 8 endings of 5 low-index faces that aren't polar, each in its smallest cell, at chemical potentials midway between those of the film's equilibria with its two neighbouring solids. In rev-vdW-DF2's tests of this slab with Cl, CO and an adatom, a finer k-mesh than the energies' moved an energy of adsorption by up to 0.04 eV (2.3%), a wider cell (where the site was the same) by 0.009 eV (0.5%), and more held layers by 0.06 eV (3.7%), where the percentages are of those energies' mean size.", "method": "Plane-wave PAW DFT in our DFT code. rev-vdW-DF2 made the structures and vibrations, from starts that learned potentials proposed, and r²SCAN+rVV10, optB88-vdW and RPBE are single points on those structures. optB88-vdW is close kin to rev-vdW-DF2, so their agreement shows little. RPBE has no dispersion, so it binds large fragments too weakly, to the slab and to each other. A star marks what is adsorbed. Energies are electronic, with no zero-point energy unless they say so. PET-MAD ran with D3 dispersion. The slab is Al32Rh32, with its lowest 32 atoms held, in a cell of 1.01 nm² by 25 Å, with a dipole correction. Its k-mesh is 2×2 shifted for structures and 3×3 for energies, which are extrapolated from a Gaussian smearing of 0.2 eV. Each energy had a search for lower electronic states. rev-vdW-DF2's also tested for a magnet, and the other methods have spin only where it found one. In a bond or a structure the slab's atoms are marked (s) and the layer's (l), and z is from the slab's highest atom under the layer alone. Atoms count as bonded within 1.22 times the sum of their covalent radii plus 0.1 Å, and hollows of different stacking aren't told apart. Wavenumbers are with the slab held still, so by the reduced mass the stretch of a bond to one of its atoms is too low, by up to about half where that atom is much the lighter. The layer is held still too, so the stretch of a heavy atom's bond to one of its light atoms can be several times too low. The layer's copies are spectators, and whatever the equation names is added to them. Every structure has that same count, which stay whole on the slab but are arranged anew, and its energy is taken against the layer alone, as its own search arranged it, which needn't be the lowest way. What is added can squeeze the spectators into the rest of a small cell, which can cost more than on a wide face at this coverage. Only a metal atom that is added, bare or in a complex, may bond to spectators, and not if one of its ligands is their like. Any other bond to one counts as another species, and so as another step. Whether such a layer would form, or last at a process's temperature, isn't tested here. Each reactant and product is at its lowest found, in a cell of its own with the whole layer. But AlI3* was sought by landing the free molecule, so a lower form may lie behind a barrier. A path may pass through such a form, and the values still count from the given one.", "the_layer_alone_in_rev-vdW-DF2": {"copies_by_their_bonds": {"Cl to 1 Al and 1 Rh": 4, "Cl to 1 Al and 2 Rh": 2}}, "search": "The learned potential PET-MAD began 18 scans and 40 guesses with the bonds half made, tried tops in 80 further arrangements of the spectators, and refined the lowest. DFT tried 3 of its lowest paths, and a lower one may exist. Moves between sites, of the spectators too, are taken to be faster than the step.", "known_errors": ["Against 15 barriers of small molecules on Ru, Rh, Ir and NiAl, derived from measurements (three are those of functionals that match molecular beams, one of them RPBE), the mean absolute error was 0.41 eV (46% of the mean size) in rev-vdW-DF2, 0.50 (55%) in r²SCAN+rVV10, 0.35 (39%) in optB88-vdW and 0.16 (18%) in RPBE. On average rev-vdW-DF2 put the 7 from the gas 0.56 eV (77%) too low, the 5 splittings on the surface 0.29 eV (31%) too low and the 3 recombinations 0.28 eV (22%) too high. In rev-vdW-DF2, 29 differences between them of over 0.2 eV (0.87 on average) were 58% off, and 86% had the right sign. So rev-vdW-DF2 missed our pass mark (0.2 eV and 25%, with differences under 50% off and 85% right in sign). RPBE met it. Trends between faces are barely tested. No measured case had a halogen, a precursor or a large ligand, or was on Mo or a silicide.", "In all 26 whole reactions that were checked against tabulated enthalpies (of metal halides, carbonyls and RuO₄), all four methods put the way from the gaseous precursor to the film too far uphill, by a mean 1.6 to 1.9 eV a molecule (47% to 57% of the mean size). Their spread doesn't show this error, and how it's shared among the steps is unknown.", "That check is of clean faces. Among spectators only two values were checked, water's binding among O on Ru and CO's barrier to burning among O on Rh (with 0.44 of a layer, against the measured 0.5), and the mean absolute error was 0.18 eV (20% of the mean size) in rev-vdW-DF2, 0.33 (37%) in r²SCAN+rVV10, 0.18 (21%) in optB88-vdW and 0.27 (30%) in RPBE. These are too few for a pass.", "A lower arrangement may exist. A fragment that is no step's reactant has seldom had such a start.", "Of 161 random states and tops on covered faces, a search twice as long from another seed found one lower by over 0.1 eV for 29 (18%), by 1.12 eV at most, and only a higher one for 25. It found one for 1 of the 2 that had none.", "In 14 random cases with no spin in the narrower cells, VASP's r²SCAN+rVV10 gave the saddles' heights over their two ends within 0.008 eV of this program's on average (1.0% of their mean size), and 0.04 eV at worst."], "outcome": "The top is a saddle that was converged on DFT's forces, with a negative curvature along its mode. DFT relaxations from its two sides gave the structures before and after it. Those could stop at 0.05 eV/Å, so either may be a shelf and no true minimum.", "top_above_the_reactants_eV": {"covered": {"rev-vdW-DF2": 0.36, "r²SCAN+rVV10": 0.54, "optB88-vdW": 0.34, "RPBE": 0.38, "range": "0.20 eV, 49% of their mean size (0.20 eV without RPBE)"}}, "top_above_the_free_molecule_eV": {"covered": {"rev-vdW-DF2": -1.66, "r²SCAN+rVV10": -1.73, "optB88-vdW": -1.61, "RPBE": 0.35, "range": "2.08 eV, 156% of their mean size (0.12 eV without RPBE)", "signs": "differ, but only by RPBE's"}}, "entrance": "PET-MAD pressed the molecule through the layer onto the slab and lifted it off in several ways, and DFT relaxed only the highest point of the lowest one or two, with the height of its centre held and springs that keep its bonds from stretching far, which can raise it. A point whose layer then moved by over 0.8 Å is passed over, so the easiest way in may be lower. It lay 4.1 Å from the slab, and at -0.33 eV against the free molecule in rev-vdW-DF2. So no clear barrier over the gas was seen, but the potential may hide one further in.", "rates": {"about": "By transition-state theory, at kT/h over the highest in free energy of the top and the two sides, with no tunnelling, diffusion or count of equivalent paths. Where two fragments meet, a constant is per site, and is to be multiplied by both coverages. The adsorbate's atoms vibrate harmonically on a rigid slab, with imaginary modes and those under 50 cm⁻¹ raised to that, which understates the entropy of what is loosely bound. They leave out the layer's own vibrations and the entropy of its arrangements. The products apart have no energy here, so no rise to them is counted.", "°C": [200, 300, 400], "forward": {"rev-vdW-DF2_zero_point_change_to_the_top_eV": -0.01, "rev-vdW-DF2_prefactor_over_the_top_at_300_°C_per_s": "2.3e+12", "log10_rate_constant_per_s": {"rev-vdW-DF2": [8.6, 9.3, 9.7], "r²SCAN+rVV10": [6.6, 7.6, 8.3], "optB88-vdW": [8.8, 9.5, 9.9], "RPBE": [8.4, 9.1, 9.6], "range": [2.2, 1.9, 1.6], "range_without_RPBE": [2.2, 1.9, 1.6]}}, "from_the_gas": {"about": "Of an ideal gas that is trapped at every collision, and then either leaves or takes this step, on 15 sites a nm². It assumes a free way to where the path begins, which may be a ready hole in the layer, so the real chance may be orders of magnitude lower.", "collisions_per_site_and_s_at_10_Pa": [4000.0, 3600.0, 3400.0], "log10_chance_per_collision_if_the_way_in_is_free": {"rev-vdW-DF2": [0.0, 0.0, 0.0], "r²SCAN+rVV10": [0.0, 0.0, 0.0], "optB88-vdW": [0.0, 0.0, 0.0], "RPBE": [-10.0, -9.2, -8.5], "range": [10.0, 9.2, 8.5], "range_without_RPBE": [0.0, 0.0, 0.0]}}}, "in_rev-vdW-DF2": {"apart": {"AlI3*": "Al to 2 Al and 2 Rh; I to 1 Al and 2 Rh (×2); Al to a spectator's Cl"}, "along_the_path": {"before": {"eV_against_the_top_on_the_structures_mesh": -0.31, "parting_Al1–I3_Å": 3.17, "bonded": "Al to 2 Al and 2 Rh; I to 1 Al and 2 Rh (×2); Al to a spectator's Cl"}, "top": {"eV_against_the_top_on_the_structures_mesh": 0.0, "parting_Al1–I3_Å": 3.55, "bonded": "Al to 2 Al and 2 Rh; I to 2 Al and 1 Rh; I to 1 Al and 1 Rh; Al to a spectator's Cl"}, "after": {"eV_against_the_top_on_the_structures_mesh": -0.08, "parting_Al1–I3_Å": 3.93, "bonded": "Al to 1 Al and 1 Rh; I to 2 Al and 1 Rh; I to 1 Rh; Al to a spectator's Cl"}}, "at_the_top": {"bonds_to_the_slab_Å": {"Al1–Rh(s)": [2.53, 3.11], "Al1–Al(s)": [3.0, 3.12], "I3–Rh(s)": [2.73], "I3–Al(s)": [2.77, 3.19], "I4–Rh(s)": [2.76], "I4–Al(s)": [3.11]}, "own_bonds_Å": {"Al1–I2": 2.56, "Al1–I4": 2.76}, "bader_charge_e": 0.59, "bader_charges_e": {"Al1": 1.94, "I2": -0.62, "I3": -0.33, "I4": -0.39}, "work_function_eV": {"the_layer_alone": 5.65, "with_it": 5.71}, "wavenumbers_cm-1": "29 42 52 56 66 73 99 107 126 193 280 332", "to_the_nearest_spectators_Å": ["Al1–Cl(l) 2.25", "Al1–Cl(l) 3.27", "I3–Cl(l) 3.60"], "structure_Å": "Al1 0.00 0.00 2.14; I2 -0.95 -0.05 4.51; I3 -2.79 -2.21 2.18; I4 1.04 2.54 2.43; Al(s) -1.42 1.68 -0.08; Al(s) 2.01 -0.78 0.05; Rh(s) 1.17 1.70 -0.19; Rh(s) -0.55 -0.70 -0.23; Al(s) -4.86 -3.18 -0.03; Al(s) -3.16 -0.74 -0.15; Rh(s) -2.26 -3.17 -0.33; Al(s) 0.30 4.14 -0.13; Cl(l) 1.93 -1.10 2.48; Cl(l) -2.66 1.87 1.86; Cl(l) -2.61 -5.79 1.87"}}, "notes": ["On the clean face's lowest proposed path DFT found no saddle, as it only falls towards the products, so there is no top to compare."], "doubts": ["Some of these results are doubtful; see the notes after them."], "notes_on_the_results": {"doubts": ["In AlI3* one Al–I bond is 3.17 Å, against another's 2.54, so that ligand has nearly left.", "In AlI3* one Al–I bond is 3.17 Å, against another's 2.54, so that ligand has nearly left.", "In rev-vdW-DF2 3 of 4 starts of AlI3* on the clean face didn't stay as they were. The lowest of those became AlI2* + I*, 0.26 eV below the given state, which may be short-lived.", "On PET-MAD 93 of 112 starts of AlI3* on the clean face broke up, so it may split as it lands. Its state is only the lowest that stayed whole.", "On a rigid slab the saddle has no imaginary mode, so its lowest one is left out of the rates."]}, "run_times": ["a search for a fragment's layers with the learned potential PET-MAD (80 atoms): 2,173 s on 16 vCPUs (AMD EPYC).", "anneals by molecular dynamics, and relaxations with a learned potential, and not DFT (70 atoms): 98 s on one shared H100.", "relaxations with a learned potential, and not DFT (70 atoms): 1 s on one shared H100.", "rev-vdW-DF2 relaxation of a slab in our DFT code, 4 runs (70 atoms): 57 to 90 s each on 16 vCPUs (AMD EPYC, Intel Xeon).", "rev-vdW-DF2 single point on a slab in our DFT code, with a search for lower electronic states, 4 runs (70 to 74 atoms): 27 to 451 s each on 16 vCPUs (AMD EPYC, Intel Xeon).", "a search for a fragment's poses with the learned potential PET-MAD (68 atoms): 393 s on 16 vCPUs (AMD EPYC).", "a search for a step's saddles with the learned potential PET-MAD, 2 runs (68 to 74 atoms): 464 to 1,006 s each on 16 vCPUs (AMD EPYC, Intel Xeon).", "a search for a fragment's poses among spectators with the learned potential PET-MAD (74 atoms): 615 s on 16 vCPUs (AMD EPYC).", "rev-vdW-DF2 search for a saddle and its ends in our DFT code, with the learned potential PET-MAD choosing the steps (74 atoms): 564 s on 16 vCPUs (AMD EPYC).", "r²SCAN+rVV10 single point on a slab in our DFT code, with a search for lower electronic states, 2 runs (70 to 74 atoms): 114 to 138 s each on 16 vCPUs (AMD EPYC, Intel Xeon).", "optB88-vdW single point on a slab in our DFT code, with a search for lower electronic states, 2 runs (70 to 74 atoms): 39 to 56 s each on 16 vCPUs (Intel Xeon).", "RPBE single point on a slab in our DFT code, with a search for lower electronic states, 2 runs (70 to 74 atoms): 32 to 68 s each on 16 vCPUs (AMD EPYC, Intel Xeon).", "rev-vdW-DF2 force constants of an adsorbate by finite differences in our DFT code (74 atoms): 458 s on 16 vCPUs (Intel Xeon)."]}